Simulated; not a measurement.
{"title": "Si₂H₆(g) → SiH₃* + SiH₃*, at two bonded surface atoms (bare Al and bare N) on AlN(10-10)", "sort": "dissociative adsorption", "process": "epitaxy on AlN from the vapour, or its doping, pretreatment or contamination", "equation": "Si₂H₆(g) → SiH₃* + SiH₃*", "surface": "AlN(10-10): the unreconstructed m-plane. It is clean. The site is two bonded surface atoms (Al and N), which are bare. In the equation, * marks a group on the surface.", "molecules": ["disilane"], "series": [{"series": "dissociative adsorption, as the reaction changes (crystal: AlN; face: (10-10); cover of the other sites: none; at two bonded surface atoms (bare Al and bare N))", "what_changes": "the reaction", "here": "Si₂H₆(g) → SiH₃* + SiH₃*"}, {"series": "dissociative adsorption, as the crystal changes (reaction: Si₂H₆(g) → SiH₃* + SiH₃*; face: (10-10); cover of the other sites: none; site: two bonded surface atoms)", "what_changes": "the crystal", "here": "AlN, at two bonded surface atoms (bare Al and bare N)"}, {"series": "dissociative adsorption, as the face changes (reaction: Si₂H₆(g) → SiH₃* + SiH₃*; crystal: AlN; cover of the other sites: none)", "what_changes": "the face", "here": "(10-10), at two bonded surface atoms (bare Al and bare N)"}, {"series": "dissociative adsorption, as the site changes (reaction: Si₂H₆(g) → SiH₃* + SiH₃*; crystal: AlN; face: (10-10); cover of the other sites: none)", "what_changes": "the site", "here": "at two bonded surface atoms (bare Al and bare N)"}], "method": {"slab": "The slab has 6 atomic layers, and was built at the bulk's r²SCAN+rVV10 lattice constants. Its lowest two layers are held, as is the underside's ending of H. The top's reconstruction and cover were chosen, and weren't tested against others. For this record DFT relaxed all but the 48 held atoms of the slab's 112 (Al₄₈N₄₈H₁₆), in a periodic cell of 12.42 by 9.95 Å at 90° (1.23 nm²) that is 25 Å high. Any DFT that went into making the slab beforehand, as for its lattice constants, was done in our DFT code, another plane-wave PAW code.", "dft": "Plane-wave PAW DFT in VASP 6.6.1, with a cutoff of 500 eV, a 2×2 mesh of k-points shifted from Γ by 0.5 and 0.5 of a step, Gaussian smearing of 0.02 eV and a dipole correction. Each gas is one molecule in a box, at the same cutoff. The PAW datasets are VASP's Al, H_GW, N_GW_new and Si, whose projectors are applied in real space on slabs. Structures were converged on r²SCAN+rVV10's own forces, to 0.03 eV/Å unless a doubt says otherwise, by our optimiser, in which a learned potential only chooses the next point. Each energy is then a single point from a fresh start, with its total moment held at a whole number. Where a closed shell on a slab had orbitals that polarise easily, or a narrow gap, a start with opposed moments was tried too, and a triplet if that won, if the gap was narrow or, in r²SCAN+rVV10, if one atom had filled and empty levels close together. A molecule with a small gap was tried at other total moments. Other methods began from r²SCAN+rVV10's moments, and on a slab kept an open shell's total. The lowest state is given, and that search can miss a lower one. The values in HSE06-D3(BJ), rev-vdW-DF2 and RPBE are such single points on r²SCAN+rVV10's structures, and not those methods' own minima or saddles. RPBE has no dispersion term, so can put a state that dispersion binds, as it does a large adsorbed molecule, far too high. Short launches in RPBE start each run, seed its spins, and print the charges of r²SCAN+rVV10's orbitals, which they then hold still. Their energies and forces, of which VASP can warn, aren't used.", "search": "Paths were searched with the potential PET-MAD (PET-MAD-S 1.6, learned from r²SCAN without spin), with D3(BJ) added. From 2 choices of reacting atoms it relaxed 101 poses with the bonds half made, tried to climb from 19 of them to saddles, and drove the bonds from 10 other starts, and found 13 paths, repeats included. The choices were of these sorts: SiH₃ goes to the Al atom and SiH₃ to the N atom; SiH₃ goes to the N atom and SiH₃ to the Al atom. 2 of the lowest paths were then tried in DFT. The record gives one that runs downhill from the gas if there is one, and otherwise the lowest, preferring those without side reactions. Each saddle has a negative curvature in DFT, and was followed down on both sides. A lower path, or another reaction altogether, may exist. Any barrier between the gas and the path's start wasn't searched for in DFT.", "zero_point_terms": "They are harmonic, from the vibrations of 14 atoms at and around the reacting bonds, with all the others held. Each is for r²SCAN+rVV10's own states, and needn't suit a method whose value is between others. DFT's are from central differences of 0.03 Å, which soften the turning of an X–H, so that a free H₂'s or HF's reads up to about 200i cm⁻¹. "}, "known_errors": ["This sort of step missed our check against measurements. Against 3 measured activation energies of hydrides' and HCl's sticking on Si(001) and Ge(001), with zero-point terms added and the lowest of our mechanisms for each, r²SCAN+rVV10 was off by 0.33 eV on average (98% of their mean size), and too low in each. On the same structures the error was 0.26 eV (77%) in HSE06-D3(BJ), 0.21 eV (62%) in rev-vdW-DF2, 0.19 eV (57%) in RPBE. An apparent activation energy of sticking is only a rough measure of the saddle's energy from the gas. These checks, and any counts of repeated searches, are from calculations in our DFT code, another code. On our DFT code's structures for 81 cases, VASP's barriers and energies differed from that code's by a mean 0.016 eV in r²SCAN+rVV10 (1.4% of their mean size), by 0.009 eV or less in HSE06-D3(BJ) and RPBE (under 1%), and by 0.031 eV in rev-vdW-DF2 (3%). In the 38 quickest of 64 cases that were repeated whole, r²SCAN+rVV10's values differed by a median 0.013 eV (1%). But three of those searches ended with another path or site, and had values up to fourfold, or 1.5 eV, apart.", "In 94 random steps of this kind, a second search with two to four times the tries found a path more than 0.1 eV lower, or one with no barrier, in 6, where barriers averaged 1.0 eV. Six slower ones hadn't ended, and neither search can find a mechanism that wasn't among its routes.", "In our DFT code, a finer k-mesh moved barriers and reaction energies by under 0.01 eV on average (under 1%), and by 0.17 eV at most.", "Energies are electronic ones, extrapolated to no smearing, with no zero-point, thermal or entropy terms and no spin–orbit coupling. They hold for this slab and coverage, and the slab's size wasn't varied for this case."], "doubts": ["Some of these results are doubtful; see the notes after them."], "reacting_bonds": {"site_and_mechanism": "SiH₃ goes to the N atom and SiH₃ to the Al atom", "bonds_to_form": ["Si113–N6", "Si114–Al2"], "bonds_to_break": ["Si113–Si114"]}, "outcome": "One saddle was found on the path.", "values": [{"quantity": "barrier, with further reactions", "definition": "The energy of the saddle less that of the path's start. It isn't that of the equation as written, since other bonds have changed too (in the path's start, Al10–H118 formed, and Si113–H118 parted).", "eV": {"r²SCAN+rVV10": 0.08, "HSE06-D3(BJ)": 0.09, "rev-vdW-DF2": 0.1, "RPBE": 0.11}, "agreement": "The slab's 3 methods with dispersion span 0.02 eV.", "zero_point_term_to_add_eV": {"r²SCAN+rVV10": -0.03}}, {"quantity": "saddle's energy from the gas", "definition": "The energy of the saddle less that of the reactants apart. It's negative where the saddle lies below the gas's level.", "eV": {"r²SCAN+rVV10": -2.1, "HSE06-D3(BJ)": -2.38, "rev-vdW-DF2": -1.93, "RPBE": -0.99}, "agreement": "The slab's 3 methods with dispersion agree on the sign, and span 0.45 eV, or 21% of r²SCAN+rVV10's value. RPBE, without dispersion, has the same sign as r²SCAN+rVV10.", "zero_point_term_to_add_eV": {"r²SCAN+rVV10": 0.02}}, {"quantity": "reverse barrier", "definition": "The energy of the saddle less that of the path's end.", "eV": {"r²SCAN+rVV10": 0.69, "HSE06-D3(BJ)": 0.71, "rev-vdW-DF2": 0.7, "RPBE": 0.71}, "agreement": "The slab's 3 methods with dispersion span 0.02 eV, or 3% of r²SCAN+rVV10's value.", "zero_point_term_to_add_eV": {"r²SCAN+rVV10": -0.05}}, {"quantity": "reaction energy", "definition": "The energy of the path's end less that of the reactants apart. It's negative where the step releases energy. The product is the minimum in which this path ends, and may not be the lowest.", "eV": {"r²SCAN+rVV10": -2.79, "HSE06-D3(BJ)": -3.08, "rev-vdW-DF2": -2.64, "RPBE": -1.69}, "agreement": "The slab's 3 methods with dispersion agree on the sign, and span 0.44 eV, or 16% of r²SCAN+rVV10's value. RPBE, without dispersion, has the same sign as r²SCAN+rVV10.", "zero_point_term_to_add_eV": {"r²SCAN+rVV10": 0.07}}, {"quantity": "reaction energy to the lowest product found", "definition": "The same equation's energy, to the lowest product of a separate search over sites and conformers, which a learned potential proposed and DFT relaxed. No path to that product was calculated. This case's series take this value. Its route or site, before it relaxed: SiH₃ goes to the Al atom and SiH₃ to the N atom. In it Al2 is bonded to N23, N22, N6 and Si113; N6 is bonded to Si114, Al26, Al27 and Al2; Si113 is bonded to H118, H120, H119 and Al2; Si114 is bonded to H117, H116, H115 and N6. It's also held by Al10–H115.", "eV": {"r²SCAN+rVV10": -2.88, "HSE06-D3(BJ)": -3.17, "rev-vdW-DF2": -2.73, "RPBE": -1.7}, "agreement": "The slab's 3 methods with dispersion agree on the sign, and span 0.44 eV, or 15% of r²SCAN+rVV10's value. RPBE, without dispersion, has the same sign as r²SCAN+rVV10."}], "rate_constants": {"about": "log₁₀ of rates in s⁻¹ over one saddle at one site, by harmonic transition-state theory. Each takes its method's energies, and r²SCAN+rVV10's quantum vibrations of the atoms that the zero-point terms cover, with those under 50 cm⁻¹ raised to that. The spread is that of the methods with dispersion. It isn't the whole error, since tunnelling, other paths, anharmonic motion and the other atoms' entropy are left out. None is given where a barrier is too low for the theory, or from a molecule that the method binds by under 3kT. They haven't been checked against measurements, and aren't rates of growth or etching.", "tables": [{"of": "Backwards from the path's end over the saddle.", "rates": [{"celsius": 1100, "log10_per_second": {"r²SCAN+rVV10": 10.3, "HSE06-D3(BJ)": 10.2, "rev-vdW-DF2": 10.2, "RPBE": 10.2}, "spread_in_decades": 0.1}, {"celsius": 1350, "log10_per_second": {"r²SCAN+rVV10": 10.7, "HSE06-D3(BJ)": 10.6, "rev-vdW-DF2": 10.6, "RPBE": 10.6}, "spread_in_decades": 0.1}, {"celsius": 1600, "log10_per_second": {"r²SCAN+rVV10": 10.9, "HSE06-D3(BJ)": 10.9, "rev-vdW-DF2": 10.9, "RPBE": 10.9}, "spread_in_decades": 0.0}]}]}, "notes": ["HSE06-D3(BJ)'s exact exchange is on VASP's coarser grid (PRECFOCK = Fast). "], "states": {"about": "All of these are r²SCAN+rVV10's, unless a key names another method. An atom's number is its place in the cell, and a bonded neighbour is any atom within about 1.3 times the sum of the covalent radii, which at a saddle can be a mere contact. Energies count from the surface before the step, with any arriving gas far away. An imaginary wavenumber is from DFT's curvature along a direction that the optimiser's model gave, so its size is roughly a lower limit. Stiff vibrations are the harmonic ones above 1300 cm⁻¹, of the atoms around the reacting bonds alone. A slab's gap and edges are those of the whole thin slab at its k-points, surface states and underside included, so they aren't the material's own. Those points omit Γ, so they can overstate even the slab's gap, and serve only to compare states. Where a molecule has no bound empty level, its LUMO is a state of its box. The dipole is the whole cell's, and is positive where its positive end is on top. Bader's charges are from VASP's smooth valence density, in basins that critic2 found, and in tests lay up to 0.23 e from those of our DFT code (about 6% of Si's, and 10% of H's). ", "in_order": [{"state": "the surface before the step", "is": "a minimum", "bonded_neighbours_Å": {"Al2": "N6 1.76, N22 1.84, N23 1.84", "N6": "Al2 1.76, Al27 1.83, Al26 1.83"}, "bader_charges_e": {"Al2": 2.33, "N6": -2.32}, "gap_eV": {"r²SCAN+rVV10": 3.42, "HSE06-D3(BJ)": 4.17}, "band_edges_from_the_vacuum_eV": {"r²SCAN+rVV10": {"highest_filled": -5.84, "lowest_empty": -2.42}, "HSE06-D3(BJ)": {"highest_filled": -6.33, "lowest_empty": -2.16}}, "dipole_e_Å": 0.96}, {"state": "the arriving gas", "is": "a molecule of Si₂H₆", "lengths_Å": {"Si113–Si114": 2.33}, "stiff_vibrations_per_cm": [2206, 2213, 2216, 2217, 2226, 2227], "bonded_neighbours_Å": {"Si113": "H118 1.48, H119 1.48, H120 1.48, Si114 2.33", "Si114": "H117 1.48, H115 1.48, H116 1.48, Si113 2.33"}, "bader_charges_e": {"Si113": 1.92, "Si114": 1.92}, "homo_lumo_gap_eV": {"r²SCAN+rVV10": 7.19, "HSE06-D3(BJ)": 7.48}}, {"state": "the path's start", "is": "a minimum", "energy_eV": -2.18, "lengths_Å": {"Si113–N6": 1.77, "Si114–Al2": 2.72, "Si113–Si114": 2.45}, "stiff_vibrations_per_cm": [1729, 1856, 2196, 2205, 2215, 2235], "bonded_neighbours_Å": {"Al2": "N22 1.83, N23 1.83, N6 1.90, H116 1.85, Si114 2.72", "N6": "Si113 1.77, Al2 1.90, Al27 1.93, Al26 1.93", "Si113": "H120 1.48, H119 1.48, N6 1.77, Si114 2.45", "Si114": "H115 1.49, H117 1.49, H116 1.56, Si113 2.45, Al2 2.72"}, "bader_charges_e": {"Al2": 2.39, "N6": -2.38, "Si113": 2.49, "Si114": 1.42, "sum over the atoms from the gas": -0.07}, "gap_eV": {"r²SCAN+rVV10": 2.95, "HSE06-D3(BJ)": 3.7}, "dipole_e_Å": 1.04, "other_bonds_since_the_reactants": "Al2–H116 and Al10–H118 formed, and Si113–H118 parted"}, {"state": "the saddle", "is": "a saddle", "energy_eV": -2.1, "lengths_Å": {"Si113–N6": 1.74, "Si114–Al2": 2.56, "Si113–Si114": 2.67}, "angles_deg": {"Si114–Si113–N6": 96, "Si113–Si114–Al2": 65}, "imaginary_wavenumber_per_cm": 281, "stiff_vibrations_per_cm": [1580, 1909, 2201, 2220, 2221, 2251], "bonded_neighbours_Å": {"Al2": "N23 1.85, N22 1.85, N6 1.90, Si114 2.56", "N6": "Si113 1.74, Al2 1.90, Al26 1.91, Al27 1.91", "Si113": "H119 1.48, H120 1.48, H118 1.78, N6 1.74, Si114 2.67", "Si114": "H115 1.48, H117 1.48, H116 1.54, Al2 2.56, Si113 2.67"}, "bader_charges_e": {"Al2": 2.37, "N6": -2.41, "Si113": 2.53, "Si114": 1.31, "sum over the atoms from the gas": -0.05}, "gap_eV": {"r²SCAN+rVV10": 2.93, "HSE06-D3(BJ)": 3.67}, "dipole_e_Å": 0.95, "other_bonds_since_the_reactants": "Al10–H118 formed"}, {"state": "the path's end", "is": "a minimum", "energy_eV": -2.79, "lengths_Å": {"Si113–N6": 1.72, "Si114–Al2": 2.48, "Si113–Si114": 3.53}, "stiff_vibrations_per_cm": [1835, 2137, 2165, 2177, 2261, 2280], "bonded_neighbours_Å": {"Al2": "N22 1.89, N23 1.89, N6 1.97, Si114 2.48", "N6": "Si113 1.72, Al27 1.93, Al26 1.93, Al2 1.97", "Si113": "H119 1.47, H120 1.47, H118 1.57, N6 1.72", "Si114": "H116 1.49, H117 1.49, H115 1.50, Al2 2.48"}, "bader_charges_e": {"Al2": 2.3, "N6": -2.4, "Si113": 2.72, "Si114": 1.27, "sum over the atoms from the gas": 0.02}, "gap_eV": {"r²SCAN+rVV10": 3.25, "HSE06-D3(BJ)": 3.99}, "dipole_e_Å": 0.77, "other_bonds_since_the_reactants": "Al10–H118 formed"}]}, "structures": {"about": "Positions in Å of the reacting groups and the atoms that hold them, with the vacuum along +z. The slab is periodic in its plane, so two bonded atoms may be printed a cell apart. The minima and saddles are r²SCAN+rVV10's.", "the path's start": "Al2 4.66 2.44 13.67; N6 4.66 4.34 13.82; Al10 4.65 7.51 13.76; N22 3.11 1.86 12.87; N23 6.20 1.86 12.87; Al26 3.06 4.95 12.91; Al27 6.25 4.95 12.91; Si113 4.68 4.70 15.55; Si114 4.77 2.40 16.39; H115 3.62 1.89 17.19; H116 4.66 1.40 15.20; H117 6.04 1.91 16.96; H118 4.64 6.65 15.16; H119 3.42 5.10 16.21; H120 5.94 5.17 16.17", "the saddle": "Al2 4.66 2.49 13.74; N6 4.66 4.39 13.72; Al10 4.65 7.47 13.71; N22 3.13 1.86 12.90; N23 6.18 1.86 12.90; Al26 3.05 4.95 12.87; Al27 6.26 4.95 12.87; Si113 4.66 4.76 15.43; Si114 4.71 2.23 16.29; H115 3.53 2.06 17.17; H116 4.65 0.98 15.39; H117 5.98 2.04 17.03; H118 4.65 6.51 15.14; H119 3.40 4.95 16.16; H120 5.93 4.97 16.16", "the path's end": "Al2 4.66 2.41 13.85; N6 4.66 4.38 13.80; Al10 4.66 7.54 13.62; N22 3.13 1.88 12.88; N23 6.18 1.88 12.88; Al26 3.06 4.92 12.88; Al27 6.26 4.92 12.88; Si113 4.66 5.05 15.39; Si114 4.69 1.61 16.20; H115 4.70 2.65 17.28; H116 3.52 0.74 16.49; H117 5.93 0.81 16.43; H118 4.65 6.61 15.22; H119 3.43 4.86 16.18; H120 5.91 4.87 16.16"}, "notes_on_the_results": {"doubts": ["By the path's start, Al10–H118 formed, and Si113–H118 parted too. The equation doesn't show that, and the energies include it.", "The path starts where Si113–H118 parted already. No path up to there was converged, so a higher saddle may come first."]}, "run_times": ["relaxations with the learned potential PET-MAD and D3(BJ) (112 atoms): 27 s on 8 vCPUs (Intel Xeon).", "search for the step's paths with the learned potential PET-MAD and D3(BJ) (120 atoms): 3,790 s on 16 vCPUs (AMD EPYC).", "r²SCAN+rVV10 relaxation in VASP, with the learned potential PET-MAD choosing the steps, 4 runs (112 to 120 atoms): 388 to 622 s each on 32 vCPUs (AMD EPYC, Intel Xeon).", "r²SCAN+rVV10 single point in VASP, after a rough start in RPBE, 7 runs (112 to 120 atoms): 266 to 423 s each on 32 vCPUs (AMD EPYC, Intel Xeon).", "r²SCAN+rVV10 relaxation of a molecule in VASP, with the learned potential PET-MAD choosing the steps (8 atoms): 123 s on 8 vCPUs (AMD EPYC).", "r²SCAN+rVV10 single point of a molecule in VASP, after a rough start in RPBE (8 atoms): 136 s on 8 vCPUs (AMD EPYC).", "r²SCAN+rVV10 search for saddles and their ends in VASP, with the learned potential PET-MAD choosing the steps, 3 runs (120 atoms): 4,423 to 21,166 s each on 32 vCPUs (AMD EPYC, Intel Xeon).", "rev-vdW-DF2 single point of a molecule in VASP, after a rough start in RPBE (8 atoms): 43 s on 8 vCPUs (AMD EPYC).", "RPBE single point of a molecule in VASP, after a rough start in RPBE (8 atoms): 23 s on 8 vCPUs (AMD EPYC).", "HSE06-D3(BJ) single point of a molecule in VASP, after a rough start in RPBE (8 atoms): 31 s on 8 vCPUs (AMD EPYC).", "rev-vdW-DF2 single point in VASP, after a rough start in RPBE, 5 runs (112 to 120 atoms): 280 to 471 s each on 16 vCPUs (AMD EPYC, Intel Xeon).", "RPBE single point in VASP, after a rough start in RPBE, 5 runs (112 to 120 atoms): 221 to 391 s each on 16 vCPUs (AMD EPYC).", "HSE06-D3(BJ) single point in VASP, after a rough start in RPBE, 5 runs (112 to 120 atoms): 899 to 2,030 s each on 32 vCPUs (AMD EPYC, Intel Xeon).", "r²SCAN+rVV10 force constants by finite differences in VASP, 4 runs (112 to 120 atoms): 4,133 to 10,181 s each on 32 vCPUs (AMD EPYC, Intel Xeon).", "r²SCAN+rVV10 force constants by finite differences in VASP (8 atoms): 1,720 s on 8 vCPUs (AMD EPYC).", "search for the lowest product with the learned potential PET-MAD and D3(BJ) (120 atoms): 264 s on 16 vCPUs (Intel Xeon)."]}